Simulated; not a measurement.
{"formula": "Sb3O4F", "space_group": "P2_1/c", "property": "electric field gradients and quadrupole couplings", "method": {"name": "r²SCAN", "program": "dft", "known_error": "In our tests on 74 crystals, 83 quadrupole couplings of various elements lay typically 10% from the measured ones, and within 25% four times in five, though small ones can be far off."}, "notes": ["The gradients are for atoms at rest. Vzz is the tensor's principal value of largest size. A coupling is the size of eQVzz/h, for the isotope's tabulated quadrupole moment Q (Stone, IAEA, INDC(NDS)-0833, 2021). A site's number counts its element's sites in the structure's order.", "Spin–orbit coupling is left out, which can move the gradients at and beside Sb. In our tests it moved some heavy elements' by next to nothing, and Bi's in Bi₂Se₃ by over half.", "The remaining notes are on the crystal's structure and ground state.", "The gap in r²SCAN is typically 20 to 30% too narrow, by our tests."], "caution": "Some of these results are doubtful; see the notes after them.", "values": {"sites": {"Sb1": {"Vzz_1e21_V_per_m2": -38.8, "asymmetry": 0.14, "Vzz_axis": "at 51° to its shortest bond (to O)", "isotope": "121Sb", "quadrupole_coupling_size_MHz": 510, "highest_NQR_line_MHz": 152}, "Sb2": {"Vzz_1e21_V_per_m2": -37.6, "asymmetry": 0.13, "Vzz_axis": "at 57° to its shortest bond (to O)", "isotope": "121Sb", "quadrupole_coupling_size_MHz": 493, "highest_NQR_line_MHz": 147}, "Sb3": {"Vzz_1e21_V_per_m2": -39.7, "asymmetry": 0.44, "Vzz_axis": "at 37° to its shortest bond (to O)", "isotope": "121Sb", "quadrupole_coupling_size_MHz": 521, "highest_NQR_line_MHz": 151}, "O1": {"Vzz_1e21_V_per_m2": 8.51, "asymmetry": 0.65, "isotope": "17O", "quadrupole_coupling_size_MHz": 5.27, "highest_NQR_line_MHz": 1.48}, "O2": {"Vzz_1e21_V_per_m2": 9.26, "asymmetry": 0.77, "isotope": "17O", "quadrupole_coupling_size_MHz": 5.73, "highest_NQR_line_MHz": 1.58}, "O3": {"Vzz_1e21_V_per_m2": 8.67, "asymmetry": 0.85, "isotope": "17O", "quadrupole_coupling_size_MHz": 5.37, "highest_NQR_line_MHz": 1.46}, "O4": {"Vzz_1e21_V_per_m2": -9.06, "asymmetry": 0.55, "isotope": "17O", "quadrupole_coupling_size_MHz": 5.61, "highest_NQR_line_MHz": 1.6}, "F": {"Vzz_1e21_V_per_m2": 8.48, "asymmetry": 0.27}}}, "structure": {"cell": {"a": 5.657, "b": 4.788, "c": 20.553, "beta": 94.27}, "sites": [["Sb", "4e", 0.1825, 0.0715, 0.0811], ["Sb", "4e", 0.2092, 0.0587, 0.7348], ["Sb", "4e", 0.3102, 0.5186, 0.9282], ["O", "4e", 0.1045, 0.1231, 0.6423], ["O", "4e", 0.0937, 0.6689, 0.7301], ["O", "4e", 0.1173, 0.6968, 0.4689], ["O", "4e", 0.3775, 0.1685, 0.5297], ["F", "4e", 0.3972, 0.6819, 0.3613]], "relaxed_in": "r²SCAN", "starting_structure": "a calculated one from the Materials Cloud three-dimensional crystals database, as copied in the data set Massive Atomic Diversity"}, "ground_state": {"method": "r²SCAN", "program": "dft", "energy_above_hull_meV_per_atom": 0, "magnetic_order": "none"}, "notes_on_the_results": {"notes": ["By Löwdin's projections, Sb1's p orbital along the axis of Vzz holds 0.84 electrons, and the two across it 0.51 each on average; Sb2's p orbital along the axis of Vzz holds 0.88 electrons, and the two across it 0.51 each on average; Sb3's p orbital along the axis of Vzz holds 0.83 electrons, and the two across it 0.50 each on average. These counts move charge from anions to cations, so they compare only between sites with like neighbours, and to about 0.03 electron. In our tests such counts followed large changes of a gradient, but not always those of about 10%.", "Where the asymmetry is near 1, Vzz's sign and axis say little."]}, "run_times": {"this_property": ["r²SCAN single point with electric field gradients (32 atoms, 84 k-points): 17 s on 16 vCPUs (AMD EPYC).", "r²SCAN single point (32 atoms, 84 k-points): 25 s on 16 vCPUs (AMD EPYC).", "Together these used 11 vCPU-minutes."]}}